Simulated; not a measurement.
{"property": "core-level binding energies and their shifts (XPS)", "surface": "fluorinated monoclinic HfO₂(-111), with 18.3 F per nm²", "species": "SiH2(NHtBu)2 (bis(tert-butylamino)silane), adsorbed whole. 1 of its H is bonded to 1 Hf of the surface. Within the slab 1 Hf–F bond opened.", "structure_from": "r²SCAN+rVV10 in our DFT code relaxed it, after a search with a learned potential. It's the lowest structure found in which the adsorbate stays whole, and its reactions, which may lead lower, weren't searched for. In that functional it lies at -1.14 eV from the clean slab and the free adsorbate.", "series": ["Core levels after adsorption of the disubstituted silanes, SiH2X2, on fluorinated monoclinic HfO₂(-111), with 18.3 F per nm², changing the group X", "Core levels after adsorption of SiH2(NHtBu)2 on fluorinated crystalline oxides, changing the oxide", "Core levels after adsorption of SiH2(NHtBu)2 on monoclinic HfO₂(-111), changing how the surface is ended"], "slab": "The slab was cut from the bulk crystal, with 3 trilayers, of which the lowest is held. Some of the top layer's O were each exchanged for two F, at places that were sought with the learned potential PET-MAD and ranked in r²SCAN+rVV10. That layer is an oxyfluoride, with about a quarter of the F below the surface. Its back has the same ending, which is held too. Here its cell has 48 F, 36 Hf, 48 O, Si, 22 H, 8 C and 2 N in all, on 1.31 nm², which makes 0.76 of the added species per nm². The clean face is metastable, as a rearranged form of a slab of 132 atoms lies about 2.0 eV lower in r²SCAN+rVV10.", "definition": "A binding energy is the energy that takes one electron out of that atom's core shell, with the other electrons relaxed and the nuclei held, as in the main line of an X-ray photoelectron spectrum (XPS). It counts from the clean face's vacuum level, with the substrate's own lines held where they are on the clean face, as spectra are aligned in practice. A measured spectrum counts from the sample's Fermi level, and so lies several eV lower, so it's the distances between the lines here, the substrate's included, that compare with one. A shift is this line less the other, so that a positive one is a higher binding energy. Its initial-state part is the change in the depth of the shell's Kohn–Sham level without a hole, and its final-state part is the rest, which is negative where the hole is better screened. Satellites, multiplets and vibrations are left out.", "method": "Plane-wave PAW DFT in VASP 6.6.1, in r²SCAN, HSE06 and PBEsol, all on that one structure, with a cutoff of 450 eV, real-space projectors, Gaussian smearing of 0.05 eV, the Γ point, and the Coulomb kernel cut off across the vacuum. The PAW files are F, Hf_sv_GW, O, Si_GW, H, C and N_GW. Each energy is the difference of two self-consistent total energies, with and without the hole (ΔSCF). The hole is spherical and has no spin, and the rest of the core is frozen. The runs have no spin. The electron leaves the slab. Our own classical correction turns the thin slab, with a hole in every cell, into a thick solid with one hole. It treats the hole as a charge in a layered dielectric (after Komsa and Pasquarello, Phys. Rev. Lett. 110, 095505, 2013), whose permittivity is the slab's own answer to a field in r²SCAN. With a hole the bands' fillings are held, with few or no empty bands, so VASP's warnings of too few bands and of their order are expected. The energy is minimised until a step gains under 3 meV, or for at most 16 steps (twice, if those still gain over 30), in PBEsol from the ground state's orbitals, and then in each other functional from the last one's. That aims at the state which grows out of the ground state, though where the hole pulls an empty level down, electrons can drift into it. Charges are Bader's, from critic2, and count the hole's own. They're only a rough guide to a shift, since a hole makes its atom's basin swell, and the border between two atoms of one element moves easily. So a species' gain of Bader electrons overstates what the hole draws from the slab, most of all where its atom is bonded to the surface. A bond here is a distance within about 0.4 Å of the sum of two covalent radii.", "scale": "The calculation gives only differences, so each functional is made to match one measured line of each element, which no shift depends on: Si 2p3/2 at 107.1 eV in SiH4 gas (our estimate from the 107.3 eV that Ozaki et al., 2016 give for Si 2p, which we take for the doublet's centre); N 1s at 405.52 eV in NH3 gas (as given by Jana and Herbert, 2023); C 1s at 290.84 eV in CH4 gas (as given by Wang and Chong, 2025); Hf 4f7/2 at 14.2 eV from the Fermi level in hafnium (as given by the X-Ray Data Booklet), with HSE06 made to match r²SCAN on HfCl4 gas instead; F 1s at 694.31 eV in HF gas (as given by Beach, 1985); O 1s at 539.9 eV in H2O gas (as given by Ozaki et al., 2016). ", "known_errors": "Our lab check was on OH, water and small molecules on oxides, half of them on TiO₂. r²SCAN missed 14 measured shifts between two lines of one element in one sample by 0.30 eV on average, or 11% of their mean size (HSE06 by 0.31 eV and PBEsol by 0.29 eV), and by 1.1 at most, and had the right sign in 14 of the 14 of 0.2 eV or more. It missed 4 distances between lines of unlike elements by 0.34 eV on average, or 0.16% (HSE06 by 0.26 eV and PBEsol by 0.53 eV), and by 0.5 at most. That met our own marks. It had no case like this one, with such a species on this sort of substrate, so these values' errors may be larger. A transition metal's own line in a compound is less sure: r²SCAN missed 6 measured shifts of Ti, Cr, Fe and Co between gases by 0.45 eV on average, or 18% (HSE06 by 0.30 eV). The scale of Hf is set in a metallic crystal, and carries over to other materials less well. On such scales r²SCAN's binding energies of gases were off from measurements by -0.1 to +0.1 eV for Sn, -1.2 to -0.3 eV for Ti, -1.1 to -0.3 eV for Cr, +0.3 to +0.4 eV for Fe and +0.2 to +0.9 eV for Co (at most 0.3%), and no other element was tested. A distance between such a line and another element's has that error too, and shifts between like compounds should be surer. On the molecules by which we chose the PAW files, r²SCAN's shifts differed on average from those of all-electron PySCF, whose whole core relaxes, by 0.18 eV for Si (7%; 6 molecules; 0.11 eV in the final-state part alone), 0.04 eV for N (1%; 8 molecules; 0.02 eV in the final-state part alone), 0.05 eV for C (1%; 10 molecules; 0.03 eV in the final-state part alone), 0.04 eV for Hf (2%; 3 molecules; 0.25 eV in the final-state part alone), 0.03 eV for F (3%; 8 molecules; 0.01 eV in the final-state part alone) and 0.03 eV for O (2%; 8 molecules; 0.05 eV in the final-state part alone). In tests on a few insulators and semiconductors, a line moved by 0.03 eV on average and 0.16 at most with the holes twice as far apart, at the same coverage (21 holes, in PBEsol); by 0.03 eV on average and 0.10 at most with a thicker slab (9 holes, in PBEsol); by 0.01 eV on average and 0.08 at most with a finer k-mesh (15 holes, in PBEsol); by 0.03 eV on average and 0.13 at most with a cutoff of 600 eV and exact projectors (9 holes, in r²SCAN). Between our thin slabs of one compound, the distance of the substrate's own lines from each other varies by up to about 0.4 eV (0.7 in SrTiO₃). No shift of a surface species from a free molecule was checked against measurements, and such a one also has the error of the face's vacuum level. The lines are for this coverage, and include the field of the species in the other cells. In three PBEsol tests outside metals, a quarter of the coverage moved a line by 0.14 to 0.37 eV, or 14 to 27% of the species' change to the vacuum level. A line also depends on its structure: bonds 0.02 Å shorter moved one molecule's Hf 4f by 0.22 eV.", "substrate": {"about": "Its own lines are of a hole on one atom near the clean slab's middle, which is only 5 Å under its outermost atoms, moved by their initial-state shifts to the mean of that element's atoms there.", "binding_energy_eV": {"Hf 4f7/2": {"r²SCAN": 23.8, "HSE06": 23.9, "PBEsol": 23.3}, "O 1s": {"r²SCAN": 537.84, "HSE06": 537.95, "PBEsol": 537.83}}, "standard_deviation_of_those_atoms'_levels_in_r²SCAN_eV": {"Hf": 0.08, "O": 0.21}, "electronic_permittivity_in_the_slab's_middle_in_r²SCAN": 4.4, "change_of_the_vacuum_level_from_the_clean_face's_in_r²SCAN_eV": -0.72}, "lines": [{"line": "Si 2p3/2", "atom": "Si1", "which_is": "Si in SiH2(NHtBu)2, bonded to 2 H and 2 N", "atoms_like_it_with_itself": 1, "bond_lengths_ang": {"H": [1.48, 1.57], "N": [1.68, 1.7]}, "height_over_the_clean_face's_outermost_heavy_atom_ang": 1.3, "binding_energy_eV": {"r²SCAN": 106.87, "HSE06": 106.96, "PBEsol": 106.75}, "shifts": [{"from": "free SiH2(NHtBu)2's Si bonded to 2 H and 2 N", "eV": {"r²SCAN": 0.6, "HSE06": 0.65, "PBEsol": 0.54}, "initial-state_part_in_r²SCAN_eV": 1.71, "final-state_part_in_r²SCAN_eV": -1.11}], "in_r²SCAN": {"bader_charge_without_and_with_the_hole_e": [2.88, 2.49], "species'_gain_of_bader_electrons_with_the_hole": 0.13, "correction_for_the_hole's_images_already_included_eV": 2.88}}, {"line": "N 1s", "atom": "N2", "which_is": "N in SiH2(NHtBu)2, bonded to H, C and Si", "atoms_like_it_with_itself": 2, "bond_lengths_ang": {"H": [1.01], "C": [1.49], "Si": [1.7]}, "height_over_the_clean_face's_outermost_heavy_atom_ang": 1.4, "binding_energy_eV": {"r²SCAN": 403.65, "HSE06": 403.7, "PBEsol": 403.72}, "shifts": [{"from": "free SiH2(NHtBu)2's N bonded to H, C and Si", "eV": {"r²SCAN": 0.1, "HSE06": 0.14, "PBEsol": 0.06}, "initial-state_part_in_r²SCAN_eV": 1.12, "final-state_part_in_r²SCAN_eV": -1.02}], "in_r²SCAN": {"bader_charge_without_and_with_the_hole_e": [-1.59, -1.37], "species'_gain_of_bader_electrons_with_the_hole": 0.1, "range_of_the_like_atoms'_initial-state_shifts_from_this_one_eV": [0.0, 0.12], "correction_for_the_hole's_images_already_included_eV": 2.91}}, {"line": "C 1s", "atom": "C3", "which_is": "C in SiH2(NHtBu)2, bonded to N and 3 C", "atoms_like_it_with_itself": 2, "bond_lengths_ang": {"N": [1.49], "C": [1.53, 1.53, 1.53]}, "height_over_the_clean_face's_outermost_heavy_atom_ang": 2.5, "binding_energy_eV": {"r²SCAN": 291.42, "HSE06": 291.5, "PBEsol": 291.5}, "shifts": [{"from": "free SiH2(NHtBu)2's C bonded to N and 3 C", "eV": {"r²SCAN": 0.02, "HSE06": 0.03, "PBEsol": -0.01}, "initial-state_part_in_r²SCAN_eV": 0.85, "final-state_part_in_r²SCAN_eV": -0.83}], "in_r²SCAN": {"bader_charge_without_and_with_the_hole_e": [0.42, -0.69], "species'_gain_of_bader_electrons_with_the_hole": 0.08, "range_of_the_like_atoms'_initial-state_shifts_from_this_one_eV": [0.0, 0.12], "correction_for_the_hole's_images_already_included_eV": 3.02}}, {"line": "C 1s", "atom": "C4", "which_is": "C in SiH2(NHtBu)2, bonded to 3 H and C", "atoms_like_it_with_itself": 6, "bond_lengths_ang": {"H": [1.09, 1.09, 1.09], "C": [1.53]}, "height_over_the_clean_face's_outermost_heavy_atom_ang": 2.0, "binding_energy_eV": {"r²SCAN": 289.98, "HSE06": 290.0, "PBEsol": 289.97}, "shifts": [{"from": "free SiH2(NHtBu)2's C bonded to 3 H and C", "eV": {"r²SCAN": -0.19, "HSE06": -0.17, "PBEsol": -0.21}, "initial-state_part_in_r²SCAN_eV": 0.69, "final-state_part_in_r²SCAN_eV": -0.88}], "in_r²SCAN": {"bader_charge_without_and_with_the_hole_e": [-0.02, -1.11], "species'_gain_of_bader_electrons_with_the_hole": 0.07, "range_of_the_like_atoms'_initial-state_shifts_from_this_one_eV": [-0.12, 0.15], "correction_for_the_hole's_images_already_included_eV": 2.98}}, {"line": "Hf 4f7/2", "atom": "Hf5", "which_is": "surface Hf bonded to 3 O, 4 F and H", "atoms_like_it_with_itself": 1, "bond_lengths_ang": {"O": [1.96, 2.04, 2.26], "F": [2.03, 2.06, 2.13, 2.39], "H": [2.08]}, "height_over_the_clean_face's_outermost_heavy_atom_ang": -2.1, "doubt": "Its energy was slow to settle, probably as electrons drifted into a level that the hole pulls down. So every functional's value may include some or all of that transfer, and a measured line may be split, or lie higher. ", "binding_energy_eV": {"r²SCAN": 24.3, "HSE06": 24.52, "PBEsol": 23.84}, "shifts": [{"from": "the substrate's own line", "eV": {"r²SCAN": 0.5, "HSE06": 0.63, "PBEsol": 0.54}, "initial-state_part_in_r²SCAN_eV": 0.58, "final-state_part_in_r²SCAN_eV": -0.08}], "in_r²SCAN": {"bader_charge_without_and_with_the_hole_e": [2.67, 2.73], "correction_for_the_hole's_images_already_included_eV": 2.64}}, {"line": "F 1s", "atom": "F6", "which_is": "surface F bonded to Hf", "atoms_like_it_with_itself": 1, "bond_lengths_ang": {"Hf": [1.91]}, "height_over_the_clean_face's_outermost_heavy_atom_ang": -0.5, "binding_energy_eV": {"r²SCAN": 691.16, "HSE06": 691.16, "PBEsol": 691.06}, "in_r²SCAN": {"bader_charge_without_and_with_the_hole_e": [-0.68, 0.04], "correction_for_the_hole's_images_already_included_eV": 2.56}}, {"line": "Hf 4f7/2", "atom": "Hf7", "which_is": "surface Hf bonded to 4 F and 4 O", "atoms_like_it_with_itself": 1, "bond_lengths_ang": {"F": [1.9, 2.07, 2.2, 2.23], "O": [2.09, 2.14, 2.27, 2.41]}, "height_over_the_clean_face's_outermost_heavy_atom_ang": -2.2, "doubt": "Its energy was slow to settle, probably as electrons drifted into a level that the hole pulls down. So every functional's value may include some or all of that transfer, and a measured line may be split, or lie higher. ", "binding_energy_eV": {"r²SCAN": 24.7, "HSE06": 24.92, "PBEsol": 24.28}, "shifts": [{"from": "the substrate's own line", "eV": {"r²SCAN": 0.9, "HSE06": 1.03, "PBEsol": 0.98}, "initial-state_part_in_r²SCAN_eV": 0.67, "final-state_part_in_r²SCAN_eV": 0.23}], "in_r²SCAN": {"bader_charge_without_and_with_the_hole_e": [2.73, 2.83], "correction_for_the_hole's_images_already_included_eV": 2.61}}], "agreement_of_the_functionals": {"shifts_whose_sign_they_agree_on": 4, "shifts_whose_sign_they_disagree_on": 0, "other_shifts_within_0.1_eV_of_zero_in_one_or_more": 2, "their_mean_span": "0.09 eV, or 23% of the shifts' mean size"}, "clean_face's_top_atoms'_binding_energies_in_r²SCAN_eV": ["F bonded to Hf, 0.0 Å deep: 690.96", "Hf bonded to 5 F and 3 O, 1.8 Å deep: 24.59", "F bonded to 2 Hf, 0.9 Å deep: 692.22", "F bonded to 3 Hf, 1.4 Å deep: 693.89", "Hf bonded to 5 F and 4 O, 2.1 Å deep: 25.17", "Hf bonded to 3 O and 4 F, 2.2 Å deep: 24.73", "Hf bonded to 3 F and 4 O, 2.7 Å deep: 24.60"], "structure": {"about": "In Å, with z along the outward normal. The atoms with lines are numbered, and the rest of the species and the slab's nearest atoms follow.", "cell_ang": [[11.87, 0.0, 0.0], [-4.945, 11.033, 0.0], [0.0, 0.0, 26.0]], "atoms": ["Si1 0.00 0.00 0.00", "N2 -1.44 -0.90 0.03", "C3 -2.00 -1.69 1.16", "C4 3.03 1.03 0.69", "Hf5 0.93 -0.10 -3.46", "F6 -3.86 3.43 -1.80", "Hf7 -1.53 2.21 -3.53", "H 0.19 0.19 -1.54", "H -0.02 1.42 0.43", "C -2.05 -0.85 2.43", "C -3.41 -2.10 0.75", "C -1.16 -2.95 1.39", "H -2.48 -1.41 3.26", "H -1.04 -0.54 2.73", "H -2.65 0.05 2.28", "H -3.38 -2.72 -0.14", "H -3.88 -2.68 1.55", "H -4.03 -1.23 0.56", "H -1.63 -3.57 2.16", "H -0.15 -2.69 1.73", "H -1.08 -3.53 0.47", "H -2.18 -0.48 -0.52", "C 2.48 -0.21 1.40", "C 2.05 0.15 2.82", "C 3.57 -1.29 1.45", "N 1.33 -0.79 0.67", "H 3.37 0.78 -0.31", "H 2.28 1.82 0.62", "H 3.88 1.44 1.25", "H 1.26 0.91 2.80", "H 1.66 -0.73 3.34", "H 2.89 0.56 3.39", "H 3.88 -1.56 0.44", "H 3.20 -2.18 1.95", "H 4.44 -0.92 1.99", "H 1.46 -1.75 0.40", "F -1.94 1.31 -1.90", "Hf -4.78 3.61 -3.47", "O 0.51 1.81 -3.32", "F 2.40 -0.59 -2.16", "O 0.86 -0.54 -5.46", "F -0.24 -1.69 -2.88", "F -0.79 3.64 -2.23", "F 2.87 0.38 -4.21", "O -1.18 0.22 -4.22", "F -2.74 3.99 -3.97", "F -3.68 1.63 -3.69", "O -1.92 2.20 -5.76", "F -3.21 -1.21 -2.44", "F 0.92 -3.25 -1.29", "F 2.00 -2.21 -3.83", "O -0.29 4.02 -4.54", "F -7.02 -0.06 -2.19", "F -4.10 -4.15 -2.12", "F -4.64 0.43 -1.28", "F 3.96 -2.65 -1.91", "F -5.99 2.09 -2.76", "F 3.03 2.42 -2.46", "F -1.59 -3.60 -2.25", "O -5.20 5.51 -3.17"]}, "run_times": ["the ground state of a slab in VASP, in PBEsol and then r²SCAN and then HSE06, with its answer to a field (165 atoms): 3,494 s on 16 vCPUs (AMD EPYC).", "a core hole of a slab in VASP, in PBEsol and then r²SCAN and then HSE06, 7 runs (165 atoms): 3,438 to 8,087 s each on 16 vCPUs (AMD EPYC, Intel Xeon)."]}